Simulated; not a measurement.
{"formula": "Ba2CaIn2As4", "space_group": "C2/m", "property": "lattice thermal conductivity", "of": {"temperature_K": 300}, "method": {"name": "the phonons' Boltzmann equation with three-phonon, four-phonon and isotope scattering, and wave-like tunnelling between branches, on forces from r²SCAN+rVV10", "program": "The DFT code, phono3py 4.13 and FourPhonon 1.3, with our own scripts for the force constants", "known_error": "In our test of r²SCAN near 300 K on 44 crystals that are bonded in three dimensions, it lay typically 13% above single crystals' measured values and 50% above polycrystals', and one in ten was off by a factor of 2."}, "notes": ["Ba and Ca are ordered here on sites with like surroundings, over which a real sample may mix them at random. The conductivity is the ordered model's. Scattering by disorder is left out, so the disordered alloy's may be several times lower, above all where it mixes unlike masses.", "The conductivity is a mean over directions, for the perfect lattice as it is at 0 K, whether or not that survives to this temperature.", "The force constants were fitted to the forces in 158 randomly displaced supercells, with Born charges found by perturbation theory with r²SCAN.", "The strongest bonds set the cubic forces' share, which says little of a loosely held atom.", "The carriers' medians are weighted by the heat that each mode carries, and that of the free path needn't be the product of the other two. These medians follow whichever modes still carry the heat, so more scattering can raise them.", "Branches are counted from the lowest at each wavevector.", "The phonons' mesh has 1,350 wavevectors, and a listed mode's share of the heat is that of all its equivalent wavevectors together. The modes nearest Γ also stand for the longer waves that the mesh misses, so their shares, and those of the lowest frequencies, depend on the mesh.", "Tunnelling between branches is in the conductivity, and is left out of the shares of the heat and of the medians.", "An element's sites are numbered in the order in which the structure lists them.", "Wavevectors q are in the reciprocal axes of the conventional cell."], "caution": "The crystal's structure or ground state is in some doubt; see the notes after the results.", "structure": {"cell": {"a": 16.334, "b": 4.285, "c": 7.789, "beta": 108.65}, "sites": [["Ba", "4i", 0.1224, 0, 0.5502], ["Ca", "2a", 0, 0, 0], ["In", "4i", 0.3339, 0, 0.0109], ["As", "4i", 0.2136, 0, 0.2073], ["As", "4i", 0.4827, 0, 0.2579]], "relaxed_in": "r²SCAN+rVV10", "starting_structure": "a calculated one from the Alexandria database"}, "values": {"conductivity_W_per_m_K": 1.6, "conductivity_by_axis_W_per_m_K": {"a": 1.3, "b": 2.1, "c": 1.2}, "isotopically_pure_conductivity_W_per_m_K": 1.6, "conductivity_in_100_nm_grains_W_per_m_K": 1.1, "conductivity_by_axis_within_one_100_nm_grain_W_per_m_K": {"a": 0.92, "b": 1.6, "c": 0.89}, "frequency_below_which_heat_is_carried_in_100_nm_grains_cm-1": {"50%": 43, "90%": 104}, "percent_of_heat_by_the_lowest_three_branches_in_100_nm_grains": 65, "lattice_thermal_diffusivity_mm2_per_s": 1.1, "isochoric_heat_capacity_MJ_per_m3_K": 1.4, "heat_carriers": {"median_free_path_nm": 25, "median_speed_km_per_s": 1.9, "median_lifetime_ps": 11, "percent_of_heat_capacity_that_carries_half_the_heat": 0.9}, "frequency_below_which_heat_is_carried_cm-1": {"50%": 36, "90%": 93}, "percent_of_heat_by_frequency_cm-1": {"0 to 20": 21, "20 to 40": 37, "40 to 60": 19, "60 to 80": 9, "80 to 100": 6, "100 to 120": 3, "120 to 140": 1, "over 140": 4}, "percent_of_heat_by_branch": {"1": 20, "2": 28, "3": 26, "4": 3, "5": 3, "6": 1, "7 to 27": 19}, "modes_that_carry_the_most_heat": [{"branch": 3, "at": "q = (0, 1/15, 0)", "equivalent_wavevectors": 2, "frequency_cm-1": 22, "speed_km_per_s": 4.1, "lifetime_ps": 69, "percent_of_heat": 3.9}, {"branch": 3, "at": "q = (0, 0, 1/9)", "equivalent_wavevectors": 2, "frequency_cm-1": 20, "speed_km_per_s": 3.9, "lifetime_ps": 49, "percent_of_heat": 2.2}, {"branch": 2, "at": "q = (0, 1/15, 1/9)", "equivalent_wavevectors": 4, "frequency_cm-1": 17, "speed_km_per_s": 2.2, "lifetime_ps": 78, "percent_of_heat": 2.1}, {"branch": 3, "at": "q = (1/5, 1/15, 0)", "equivalent_wavevectors": 4, "frequency_cm-1": 26, "speed_km_per_s": 3.8, "lifetime_ps": 23, "percent_of_heat": 1.8}, {"branch": 3, "at": "q = (1/5, 1/15, −1/9)", "equivalent_wavevectors": 4, "frequency_cm-1": 28, "speed_km_per_s": 3.7, "lifetime_ps": 25, "percent_of_heat": 1.7}, {"branch": 2, "at": "q = (1/5, 0, −1/9)", "equivalent_wavevectors": 2, "frequency_cm-1": 12, "speed_km_per_s": 2.2, "lifetime_ps": 120, "percent_of_heat": 1.7}, {"branch": 3, "at": "q = (1/5, 0, 0)", "equivalent_wavevectors": 2, "frequency_cm-1": 15, "speed_km_per_s": 3.5, "lifetime_ps": 52, "percent_of_heat": 1.6}, {"branch": 2, "at": "q = (1/5, 1/15, 0)", "equivalent_wavevectors": 4, "frequency_cm-1": 15, "speed_km_per_s": 2.1, "lifetime_ps": 61, "percent_of_heat": 1.5}], "heat_capacity_weighted_anharmonic_linewidth_percent_of_frequency": 2.8, "cubic_forces_at_classical_thermal_displacements_percent_of_harmonic": 21, "four_phonon_percent_of_heat_carrying_phonons_scattering": 7, "tunnelling_percent_of_conductivity": 7}, "ground_state": {"method": "r²SCAN+rVV10", "program": "dft", "energy_above_hull_meV_per_atom": 8, "magnetic_order": "none"}, "notes_on_the_results": {"notes": ["The conductivity would be 7% higher without four-phonon scattering, and 1% lower in the relaxation-time approximation.", "Our own correction for the longest sound waves, which phono3py's mesh samples poorly, gives 11% of the conductivity.", "The grains' walls are taken to scatter every phonon. The conductivity in grains includes 0.11 W/(m K) of tunnelling, which was calculated again with the walls' scattering added to the modes' widths. The values by axis within one grain include tunnelling.", "Tunnelling isn't calculated again for the mean values without four-phonon scattering and with one isotope of each element, but is held at 0.11 W/(m K).", "By the fitted force constants, the lowest optical mode at Γ is 54 cm⁻¹, with 41% of its kinetic energy on In, 25% on Ba, 20% on As (16% on As2) and 14% on Ca; and the lowest mode of the waves that double the cell, at q = (0, 0, 1/2), is 30 cm⁻¹, moving the atoms mostly along b, with 38% of its kinetic energy on In, 33% on As (23% on As1 and 11% on As2) and 25% on Ba. Under 40 cm⁻¹ the fit can be off by tens of cm⁻¹, and can hide a weak instability. A mode can be low because its atoms are heavy, so these shares needn't show which atom is held most loosely.", "A separate calculation of its harmonic spectrum, by frozen waves, found no imaginary mode at its own wavevectors.", "The remaining notes are on the crystal's structure and ground state.", "In r²SCAN+rVV10, a gap as narrow as this crystal's is often half the real one, or less."]}, "run_times": {"this_property": ["Drawing of randomly displaced supercells: 1 s on 4 vCPUs (AMD EPYC).", "r²SCAN+rVV10 single point, 162 runs: from 12 s (27 atoms, 3×3×3 k-mesh) to 68 s (45 atoms, 40 k-points) on 16 vCPUs, summing to 69 min.", "r²SCAN DFPT permittivity and Born charges with their ground state (9 atoms, 160 k-points, further k-points of its own for the field's response): 3.1 min on 16 vCPUs (AMD EPYC).", "phono3py and FourPhonon, phonon Boltzmann transport with three-phonon scattering and randomly sampled four-phonon processes, after a fit of force constants to given forces (9 atoms, 1,350 three-phonon q-points): 5.7 min on 16 vCPUs (Intel Xeon).", "Together these used 21 vCPU-hours."]}}